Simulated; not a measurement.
{"formula": "Na2Ba2UO2S4", "space_group": "P-1", "property": "point defect", "of": {"defect": "Ho on Na's site"}, "method": {"name": "r²SCAN supercell at one k-point, searched from several starting structures in PBEsol, relaxed in VASP, given its energies by single points in our DFT code, corrected for its size, and set against HSE06's band edges, with the 4f electrons of Ho held in the core, as many as Ho³⁺ has", "program": "VASP 6.6.1 for the supercells' structures, with our DFT code for their energies, our DFT code for the band edges and the permittivity, and pydefect 0.10.1 for the correction", "known_error": "This sort of defect wasn't checked systematically, but donors' levels deeper than 0.1 eV were 0.4 eV from measured ones on average, and anion vacancies' 0.6 eV; any level at which the 4f shell of Ho gains or loses an electron is missing, and so is any charge that needs one; formation energies were 0.5 eV off for Schottky and Frenkel pairs, nearly all in halides, and a like calculation of neutral oxygen vacancies was 0.8 eV off. All those tests but the oxygen vacancies' had VASP's energies for the supercells, and not our DFT code's. The cells weren't relaxed again in our DFT code, which would usually change the energies only slightly. A capture's relaxation and emission peak are more sensitive to that."}, "notes": ["Charges from +2 to 0 were calculated, in a supercell of 55 atoms whose images lie 10.6 Å apart. There, at one mean-value k-point, away from Γ, VASP relaxed ten defect structures with PBEsol, and then, with r²SCAN, the best at each charge that the defect held. A relaxation stops, often at its first step in the second functional, once it is predicted to gain under 4 meV more in the first or 8 meV in the second, and that gain is counted. One that runs out of steps may have up to 50 meV left. The size correction (after Kumagai and Oba) uses a static permittivity of 10.6 to 15.3 by axis.", "The remaining notes are on the crystal's structure and ground state.", "The gap in r²SCAN is typically 20 to 30% too narrow, by our tests."], "caution": "Some of these results are doubtful; see the notes after them.", "values": {"host_band_gap_eV": 2.56, "stable_charges": [2, 1, 0], "further_charges_may_be_stable": true, "transition_levels": [{"charges": "+2/+1", "above_valence_band_eV": 1.09, "below_conduction_band_eV": 1.47}, {"charges": "+1/0", "above_valence_band_eV": null, "below_conduction_band_eV": null}], "formation_energy_with_fermi_level_at_valence_band_top_eV": {"+2": -2.13, "+1": -1.04, "0": null}, "formation_energy_with_fermi_level_in_mid_gap_eV": 0.24, "growth_for_these_energies": {"favours_the_defect": "most", "chemical_potentials_from_elements_at_0_K_eV": {"Ho": -5.43, "Na": -1.43}, "in_equilibrium_with": ["solid BaS from the Materials Project", "solid Na₂S from the Materials Project", "solid NaBa₃US₆ (structure by analogy)", "solid HoUO₄ (structure by analogy)"]}, "unpaired_electrons_outside_4f_shells": {"+2": 0, "+1": 1}, "capture_of_a_carrier": {"charge_before": 2, "captures": "electron", "zero_phonon_line_eV": 1.47, "relaxation_energy_eV": null, "mean_phonon_energy_meV": null, "huang_rhys_factor": null, "classical_barrier_to_nonradiative_capture_eV": null, "emission_peak_if_radiative_eV": null, "emission_width_at_300_K_eV": null}}, "structure": {"cell": {"a": 6.394, "b": 6.744, "c": 6.793, "alpha": 81.21, "beta": 67.13, "gamma": 72.77}, "sites": [["Na", "2i", 0.1291, 0.4063, 0.2104], ["Ba", "2i", 0.4187, 0.8095, 0.3247], ["U", "1a", 0, 0, 0], ["O", "2i", 0.2353, 0.0845, 0.0445], ["S", "2i", 0.1016, 0.1988, 0.6177], ["S", "2i", 0.319, 0.6576, 0.8196]], "relaxed_in": "r²SCAN", "starting_structure": "a measured one from the Crystallography Open Database"}, "ground_state": {"method": "r²SCAN", "program": "our DFT code", "energy_above_hull_meV_per_atom": 0, "magnetic_order": "none"}, "notes_on_the_results": {"notes": ["Those differ slightly, which adds to the error of any difference between the runs, and can by itself fail a check.", "Aligned by the mean electrostatic potential, HSE06's valence-band top lies 0.34 eV below r²SCAN's, and its conduction-band bottom 0.79 eV above r²SCAN's, whose gap is 1.42 eV with the supercell's settings. These values leave out spin–orbit coupling, which narrows the ground state's gap by 0.07 eV. Unless it is said below, a deep level stays put while those edges move, so its depth changes by that edge's shift.", "The formation energies and levels are from single points in our DFT code with r²SCAN, at the same k-point, on the structures that VASP relaxed: the perfect cell's and the defect's at charges of +2 and +1. The elements' energies are our DFT code's too, as the chemical potentials are. The structures, the spins, the orbitals that decide which states count, the band masses and the relaxation that follows a capture are VASP's. So are r²SCAN's own gap and band edges above, and the energy by which the perfect crystal traps a carrier, which therefore compares only roughly with the energies here. Our DFT code holds the 4f electrons of Ho in the core too, with an f projector that was set by agreement with VASP.", "The level (+1/0) isn't given: a further electron may well be held like the one before it, but this method can't show how deeply. It isn't known whether the defect can turn negative.", "At a charge of +2, it has 1 O at 2.26 Å and 5 S at 2.73 to 2.84 Å, where Na had 1 O at 2.39 Å and 4 S at 2.81 to 3.11 Å. At a charge of +1, with one unpaired electron and 86% of the atoms' spin on one U, it has 1 O at 2.20 Å and 5 S at 2.73 to 2.86 Å, where Na had 1 O at 2.39 Å and 4 S at 2.81 to 3.11 Å.", "At a charge of +2 the defect can capture an electron from the conduction-band bottom, which frees 1.47 eV. The energy that the atoms then give to phonons is uncertain, since before they move the captured carrier may lie partly in a band, so it isn't given, and nor is what follows from it. Any error in HSE06's gap passes into these energies. Transitions within Ho's own d or f shells weren't calculated. The electron is taken from its band's edge, though by this method it first traps itself in this crystal, by 0.49 eV, which would lower the zero-phonon line by as much.", "The 4f electrons of Ho are held in the core, so any band edge, level or trapping that they would bring is left out. Much of the conduction-band bottom lies on U, whose 5f levels r²SCAN misplaces, so the defect's levels are less sure than usual.", "These numbers aren't settled, and are only for information. With the Fermi level at the valence-band top, the formation energy came out at 1.33 eV or less at a charge of 0. A bound isn't a run's energy, but that of the next charge with a weakly bound carrier added.", "O₂ is taken as no richer than at 1000 K and 1 bar, and all else is at 0 K. With the Fermi level less than 1.06 eV above the valence-band top its energy is below zero, so it would form until it had pushed the Fermi level back.", "Only the nearest neighbours are listed, so longer bonds may be left out. HSE06 often makes so wide a gap too narrow, by a few tenths of an eV or, in the widest, by over 2 eV, so levels may lie further from one edge or both than is given, and one just inside the true gap may be missed. The edges' error also passes into the formation energies of charged states, and of those with a shallow or localised carrier."]}, "run_times": {"this_property": ["Our DFT code, r²SCAN single point (11 atoms, 36 k-points): 7 s on 4 vCPUs (AMD EPYC).", "Our DFT code, HSE06 single point with band energies (11 atoms, 75 k-points, bands at 4 k-points): 3.0 min on 32 vCPUs (AMD EPYC).", "Our DFT code, r²SCAN single point with band energies (11 atoms, 80 k-points, bands at 4 k-points): 20 s on 4 vCPUs (AMD EPYC).", "Our DFT code, r²SCAN DFPT Γ-point phonons, permittivity and Born charges with their ground state (11 atoms, 120 k-points, 288-point k-mesh for the field's response in a reduced basis, 8×8×8 k-mesh for the sum of the electric susceptibility): 7.3 min on 16 vCPUs (AMD EPYC).", "pydefect, finite-size charge corrections, 9 runs: 2 to 3 s each on 4 vCPUs, summing to 19 s.", "Our DFT code, r²SCAN single point, 2 runs (55 atoms, 1 k-point, charged cell): 34 s and 70 s (spin-polarised) on 16 vCPUs (Intel Xeon).", "Our DFT code, r²SCAN single point (55 atoms, 1 k-point): 1.7 min on 4 vCPUs (Intel Xeon).", "Its runs, timed or not, include those on the perfect crystal, and any on an element, but not those behind its hull of competing phases."]}}